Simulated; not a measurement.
{"material": "LaCu₂ on Ga₂AsSb(001)", "family": "metallic compounds on III–V and II–VI semiconductors", "design": {"semiconductor": "Ga2AsSb", "face": "(001)", "contact": "LaCu2"}, "name": "LaCu₂ on Ga₂AsSb(001)", "semiconductor": "Ga2AsSb", "semiconductor_face": "(001)", "contact": "LaCu2", "contact_structure": "relaxed from COD 1524225", "contact_space_group": "P6/mmm", "spin": "none, so any magnetic order is left out", "terminating_element": null, "segregated_element": null, "method": "Periodic cells of alternating semiconductor and contact, each with two interfaces and its own orientation of the contact, which takes the strain. The learned potential PET-MAD chose each cell's endings and arrangement. Our DFT code then relaxed all but the semiconductor's middle in r²SCAN (PAW, 480 eV). A barrier joins r²SCAN's Fermi level to the bulk's HSE06 band edges through the electrostatic potential in that middle, with spin–orbit coupling in the valence edge. It and the interface energy are means of the cell's two interfaces. The interface energy is against the bulk semiconductor and the strained contact, whose strain energy is the learned potential's, at the chemical potentials given, which are in the middle of any range that is left free, and against the pure element for any added atoms. That with no reservoir has each cell at the potentials that favour it least, of those that the two crystals allow with the difference between the two mixed elements held as given. A relaxation has settled once its forces are under 0.12 eV/Å and the next step promises under 0.03 eV, or once they are under 0.35 eV/Å and two steps have gained under 0.03 eV.", "check_against_measurements": {"summary": "This method failed its comparison with measurements on such contacts. Against 47 published barriers of cleanly laid contacts on III–V crystals, nearly all pure metals and two on an antimony-covered face, it was 0.30 eV off (root mean square), and 0.19 eV too low on average. The difference between two contacts on one crystal was 0.22 eV off, which is worse than the 0.17 eV of predicting none, though the difference between two semiconductors under one metal did beat that. These compounds, the ordered alloys and interface energies are unchecked. So these values are this method's, and aren't known to be a real contact's.", "properties": {}}, "notes": ["arsenic's chemical potential is against its layers as r²SCAN relaxed them, which lie much further apart than in grey arsenic", "every interface is clean and at 0 K; the search lets the outer 3 to 4 Å of each crystal mix, which for a reactive metal can take up most or all of the contact, as that may be only 11 Å thick", "the search is short and can miss the lowest arrangement, and the barriers have no image lowering or band bending", "the k-mesh is shifted to leave out the zone's centre, so states at a band's very edge aren't sampled; a negative barrier means that the Fermi level lies in the band, and its size is rough", "VASP supplied the band edges' small steps from the k-mesh to the true extrema, and the spin–orbit shift", "the two mixed elements' chemical potentials differ as the energies of formation of GaAs and GaSb do, or as nearly as the contact allows", "Ga₂AsSb is an ordered crystal, which stands for the alloy with equal parts", "a parent compound's calculated gap is 0.2 to 0.4 eV too narrow, so this crystal's is probably narrower than the real alloy's"], "caution": "Some of these results are doubtful; see the notes after them.", "electron_barrier_eV": -0.13, "hole_barrier_eV": 0.55, "hse06_band_gap_eV": 0.41, "interface_energy_J_per_m2": -1.2, "interface_energy_with_no_reservoir_J_per_m2": -1.0, "values_are": "means over the cells", "cells_without_a_result": 0, "barrier_standard_error_eV": 0.15, "barrier_standard_error_is": "from the difference between a cell's two interfaces", "chemical_potentials_against_the_elements_eV": {"Ga": -0.2, "As": -0.63, "Sb": -0.2, "La": -0.3, "Cu": -0.15}, "cells": [{"contact_face": "(10-11)", "contact_strains_percent": [5.0, -4.1], "area_angstrom2": 69.7, "formula": "As21Cu29Ga35La19Sb16", "electron_barrier_eV": -0.13, "hole_barrier_eV": 0.55, "interface_energy_J_per_m2": -1.2, "rough_electron_barriers_at_the_semiconductors_upper_and_lower_faces_from_the_field_in_its_middle_eV": [-0.28, 0.01], "k_mesh": [4, 2, 1], "largest_force_eV_per_angstrom": 0.091, "relaxation_settled": true, "thickest_mixed_layer_angstrom": 5.4, "contact_atoms": 48, "contact_atoms_over_3.6_angstrom_from_the_semiconductors": 17, "structure_from_the_learned_potential": {"lattice_angstrom": [[4.176, 4.176, 0.0], [-8.351, 8.351, 0.0], [-1.521, -0.775, 40.06]], "species": ["Cu", "Cu", "Cu", "La", "La", "La", "As", "Cu", "Cu", "Cu", "As", "As", "As", "Ga", "Ga", "La", "Cu", "Ga", "Ga", "La", "La", "Cu", "Sb", "Sb", "Sb", "Sb", "Ga", "Ga", "Ga", "Ga", "As", "As", "As", "As", "Ga", "Ga", "Ga", "Ga", "Sb", "Sb", "Sb", "Sb", "Ga", "Ga", "Ga", "Ga", "As", "As", "As", "As", "Ga", "Ga", "Ga", "Ga", "Sb", "Sb", "Sb", "Sb", "Ga", "Ga", "Ga", "Ga", "As", "As", "As", "As", "Ga", "Ga", "Ga", "Ga", "Sb", "Sb", "Sb", "Sb", "Ga", "Ga", "Ga", "Ga", "Ga", "As", "As", "As", "La", "La", "La", "La", "As", "Cu", "Ga", "Cu", "Ga", "As", "Cu", "Cu", "Cu", "Cu", "La", "La", "La", "Cu", "Cu", "Cu", "Cu", "Cu", "Cu", "La", "La", "La", "Cu", "Cu", "Cu", "Cu", "Cu", "Cu", "La", "La", "La", "Cu", "Cu", "Cu"], "cartesian_positions_angstrom": [[-1.217, 7.215, -16.635], [2.888, 5.758, -16.757], [-5.22, 8.606, -16.578], [-2.38, 4.383, -16.528], [-2.276, 9.919, -15.922], [1.892, 2.92, -15.969], [-3.632, 12.603, -16.298], [0.606, 5.762, -15.814], [-3.496, 7.163, -15.654], [-1.755, 6.188, -14.105], [-0.205, 7.954, -14.394], [-0.368, 4.125, -14.282], [-4.568, 8.982, -14.046], [-7.635, 8.877, -13.964], [-4.141, 6.195, -13.46], [1.938, 6.122, -13.037], [0.965, 2.729, -12.903], [-4.879, 11.277, -12.936], [-1.944, 4.902, -11.923], [-2.005, 8.347, -11.94], [-6.17, 8.415, -11.434], [2.173, 3.094, -10.857], [-0.227, 2.187, -10.398], [0.104, 6.188, -10.399], [-4.042, 6.23, -10.317], [-3.955, 10.418, -10.152], [0.018, 8.268, -8.719], [-0.032, 0.124, -8.671], [-0.037, 4.206, -8.68], [-4.146, 8.246, -8.557], [-2.042, 8.337, -7.274], [-6.282, 8.376, -7.278], [2.066, 4.189, -7.302], [-2.106, 4.174, -7.295], [-2.086, 6.246, -5.901], [-6.267, 6.267, -5.907], [-6.257, 10.469, -5.906], [2.084, 6.27, -5.91], [0.0, 6.264, -4.326], [-4.176, 6.264, -4.326], [-4.176, 10.439, -4.326], [0.0, 2.088, -4.326], [-4.176, 4.176, -2.748], [-4.176, 8.351, -2.748], [0.0, 0.0, -2.748], [0.0, 4.176, -2.748], [-2.088, 8.351, -1.374], [-6.264, 8.351, -1.374], [2.088, 4.176, -1.374], [-2.088, 4.176, -1.374], [-2.088, 6.264, 0.0], [-6.264, 6.264, 0.0], [-6.264, 10.439, 0.0], [2.088, 6.264, 0.0], [0.0, 6.264, 1.579], [-4.176, 6.264, 1.579], [-4.176, 10.439, 1.579], [0.0, 2.088, 1.579], [-4.176, 4.176, 3.158], [-4.176, 8.351, 3.158], [0.0, 0.0, 3.158], [0.0, 4.176, 3.158], [-2.088, 8.351, 4.531], [-6.264, 8.351, 4.531], [2.088, 4.176, 4.531], [-2.088, 4.176, 4.531], [-2.058, 6.272, 5.886], [-6.31, 6.274, 5.908], [-6.245, 10.426, 5.915], [2.075, 6.26, 5.88], [-0.025, 1.946, 7.462], [-4.167, 6.377, 7.448], [0.015, 6.211, 7.508], [-4.191, 10.506, 7.577], [-4.075, 4.278, 8.946], [0.046, 3.965, 9.03], [-4.244, 8.402, 9.133], [4.054, 4.229, 9.296], [-6.304, 8.351, 10.481], [-2.154, 8.394, 10.562], [-1.924, 4.066, 10.625], [1.954, 4.002, 10.731], [-0.006, 6.29, 10.957], [-4.156, 6.099, 11.65], [-4.144, 10.466, 11.75], [-0.038, 2.059, 12.612], [-6.062, 8.261, 12.926], [1.161, 4.998, 13.153], [-1.91, 7.549, 13.117], [-1.499, 4.754, 13.212], [0.526, 7.446, 13.816], [3.029, 3.749, 14.063], [-3.951, 8.384, 14.081], [-5.889, 9.904, 14.978], [-1.72, 3.056, 15.171], [-1.727, 8.642, 15.272], [-7.046, 7.158, 15.633], [-2.937, 5.826, 15.795], [0.929, 4.408, 15.959], [-0.01, 1.435, 15.85], [0.051, 7.285, 16.307], [-4.115, 8.678, 16.424], [-0.65, 5.725, 18.129], [3.484, 4.169, 17.832], [-4.86, 6.979, 18.025], [-1.888, 8.346, 18.492], [-1.799, 2.765, 18.392], [-6.132, 9.726, 18.346], [-3.072, 5.489, 18.882], [1.163, 4.178, 18.983], [-3.111, 10.992, 18.741], [-3.835, 3.778, 20.513], [0.481, 2.539, 20.75], [-3.806, 9.469, 20.667], [-5.015, 6.669, 21.147], [-0.839, 5.17, 21.135], [3.562, 3.9, 20.926], [-2.084, 7.948, 21.557], [-1.978, 2.312, 21.465], [-6.09, 9.429, 21.692]]}, "structure_relaxed_in_r2scan": {"lattice_angstrom": [[4.176, 4.176, 0.0], [-8.351, 8.351, 0.0], [-1.54, -0.736, 40.134]], "species": ["Cu", "Cu", "Cu", "La", "La", "La", "As", "Cu", "Cu", "Cu", "As", "As", "As", "Ga", "Ga", "La", "Cu", "Ga", "Ga", "La", "La", "Cu", "Sb", "Sb", "Sb", "Sb", "Ga", "Ga", "Ga", "Ga", "As", "As", "As", "As", "Ga", "Ga", "Ga", "Ga", "Sb", "Sb", "Sb", "Sb", "Ga", "Ga", "Ga", "Ga", "As", "As", "As", "As", "Ga", "Ga", "Ga", "Ga", "Sb", "Sb", "Sb", "Sb", "Ga", "Ga", "Ga", "Ga", "As", "As", "As", "As", "Ga", "Ga", "Ga", "Ga", "Sb", "Sb", "Sb", "Sb", "Ga", "Ga", "Ga", "Ga", "Ga", "As", "As", "As", "La", "La", "La", "La", "As", "Cu", "Ga", "Cu", "Ga", "As", "Cu", "Cu", "Cu", "Cu", "La", "La", "La", "Cu", "Cu", "Cu", "Cu", "Cu", "Cu", "La", "La", "La", "Cu", "Cu", "Cu", "Cu", "Cu", "Cu", "La", "La", "La", "Cu", "Cu", "Cu"], "cartesian_positions_angstrom": [[-1.237, 7.228, -16.632], [2.887, 5.781, -16.804], [-5.242, 8.605, -16.646], [-2.417, 4.354, -16.554], [-2.326, 9.96, -15.824], [1.866, 2.944, -15.989], [-3.638, 12.621, -16.297], [0.601, 5.754, -15.851], [-3.51, 7.184, -15.674], [-1.755, 6.185, -14.129], [-0.2, 7.915, -14.402], [-0.38, 4.125, -14.311], [-4.615, 8.977, -14.019], [-7.495, 8.891, -13.981], [-4.12, 6.163, -13.506], [1.966, 6.117, -13.064], [0.998, 2.748, -12.93], [-4.818, 11.278, -12.956], [-1.978, 4.932, -11.938], [-1.935, 8.351, -11.907], [-6.132, 8.38, -11.428], [2.212, 3.08, -10.895], [-0.193, 2.195, -10.42], [0.103, 6.187, -10.397], [-4.031, 6.24, -10.243], [-3.928, 10.405, -10.126], [0.012, 8.252, -8.705], [-0.039, 0.136, -8.687], [-0.052, 4.201, -8.696], [-4.17, 8.243, -8.515], [-2.051, 8.338, -7.255], [-6.307, 8.383, -7.258], [2.057, 4.192, -7.307], [-2.107, 4.156, -7.276], [-2.09, 6.239, -5.902], [-6.267, 6.268, -5.905], [-6.26, 10.477, -5.905], [2.086, 6.258, -5.909], [0.0, 6.264, -4.326], [-4.176, 6.264, -4.326], [-4.176, 10.439, -4.326], [0.0, 2.088, -4.326], [-4.176, 4.176, -2.748], [-4.176, 8.351, -2.748], [0.0, 0.0, -2.748], [0.0, 4.176, -2.748], [-2.088, 8.351, -1.374], [-6.264, 8.351, -1.374], [2.088, 4.176, -1.374], [-2.088, 4.176, -1.374], [-2.088, 6.264, 0.0], [-6.264, 6.264, 0.0], [-6.264, 10.439, 0.0], [2.088, 6.264, 0.0], [0.0, 6.264, 1.579], [-4.176, 6.264, 1.579], [-4.176, 10.439, 1.579], [0.0, 2.088, 1.579], [-4.176, 4.176, 3.158], [-4.176, 8.351, 3.158], [0.0, 0.0, 3.158], [0.0, 4.176, 3.158], [-2.088, 8.351, 4.531], [-6.264, 8.351, 4.531], [2.088, 4.176, 4.531], [-2.088, 4.176, 4.531], [-2.066, 6.268, 5.892], [-6.303, 6.272, 5.91], [-6.241, 10.422, 5.916], [2.076, 6.258, 5.886], [-0.025, 1.928, 7.452], [-4.168, 6.378, 7.442], [0.007, 6.191, 7.495], [-4.184, 10.504, 7.526], [-4.042, 4.274, 8.919], [0.01, 3.927, 9.03], [-4.227, 8.423, 9.101], [4.019, 4.182, 9.257], [-6.299, 8.27, 10.425], [-2.157, 8.405, 10.542], [-1.951, 4.043, 10.678], [1.946, 3.942, 10.686], [-0.014, 6.259, 10.921], [-4.155, 6.053, 11.703], [-4.147, 10.466, 11.824], [-0.072, 2.08, 12.62], [-6.061, 8.274, 12.876], [1.14, 5.009, 13.158], [-1.855, 7.546, 13.078], [-1.429, 4.823, 13.248], [0.597, 7.498, 13.757], [3.022, 3.76, 14.039], [-3.944, 8.383, 14.054], [-5.864, 9.926, 14.968], [-1.721, 3.074, 15.216], [-1.738, 8.631, 15.256], [-7.004, 7.177, 15.604], [-2.945, 5.817, 15.807], [0.934, 4.453, 15.956], [0.002, 1.464, 15.922], [0.037, 7.315, 16.3], [-4.117, 8.666, 16.408], [-0.643, 5.723, 18.14], [3.504, 4.182, 17.868], [-4.857, 6.981, 18.041], [-1.899, 8.339, 18.514], [-1.786, 2.771, 18.403], [-6.111, 9.74, 18.36], [-3.085, 5.476, 18.883], [1.194, 4.185, 19.031], [-3.091, 10.99, 18.759], [-3.856, 3.803, 20.557], [0.478, 2.54, 20.778], [-3.802, 9.498, 20.7], [-5.003, 6.669, 21.236], [-0.869, 5.185, 21.176], [3.59, 3.909, 20.979], [-2.109, 7.966, 21.613], [-1.977, 2.324, 21.463], [-6.086, 9.451, 21.704]]}}], "notes_on_the_results": {"notes": ["at electron barriers under 0.19 eV the Fermi level is inside r²SCAN's own conduction band, whose electrons may hold the barrier up", "in its cell the two crystals have mixed, so the interface isn't abrupt: the barrier there is that of the mixed layer found, and not of the contact's own crystal and face, and the interface energy includes the heat of that reaction, as far as this thin cell and short search let it go", "the search could add or remove atoms at the chemical potentials given, as if from a reservoir, and the interface energy includes what that gained; had the two crystals been their only source, with pure elements left over or the alloy's proportions shifted, the same cells would give −1.00 J/m², or less if those elements reacted in turn", "along (001) this ordered alloy is a stack of pure planes, and the search tried only three of each face's four endings, so which parent compound's layer meets the contact, and a surplus of up to a plane, may come from that limit or from only a slight preference"]}, "run_times": ["structure search with the learned potential PET-MAD, 2 runs (103 to 120 atoms): 469 to 490 s each on 16 vCPUs (AMD EPYC).", "r²SCAN relaxation in our DFT code (120 atoms): 142 s on 16 vCPUs (AMD EPYC).", "r²SCAN single point in our DFT code (120 atoms): 449 s on 16 vCPUs (AMD EPYC)."]}